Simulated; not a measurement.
{"formula": "C12H10MgO5S", "space_group": "C2/c", "property": "point defect", "of": {"defect": "Cl on O's site", "site": ["O", "8f", 0.0213, 0.2396, 0.9747]}, "method": {"name": "r²SCAN+rVV10 supercell at one k-point, searched from several starting structures in PBEsol, corrected for its size, and set against HSE06's band edges", "program": "VASP 6.6.1, with our DFT code for the band edges and the permittivity, and pydefect 0.10.1 for the correction"}, "notes": ["Charges from +1 to −1 were calculated, in a supercell of 116 atoms whose images lie 11.4 Å apart. There, at one mean-value k-point, away from Γ, VASP relaxed 13 defect structures with PBEsol, and then, with r²SCAN+rVV10, the best at each charge that the defect held. A relaxation stops, often at its first step in the second functional, once it is predicted to gain under 4 meV more in the first or 8 meV in the second, and that gain is counted. One that runs out of steps may have up to 50 meV left. The size correction (after Kumagai and Oba) uses a static permittivity of 3.4 to 4.6 by axis. Of two sites it is on the one that is lowest at a charge of +1, by 0.04 eV in PBEsol. Its other charges were started only there, and on another site its levels may differ.", "Only the nearest neighbours are listed, so longer bonds may be left out.", "The remaining notes are on the crystal's structure and ground state.", "The gap in r²SCAN+rVV10 is typically 20 to 30% too narrow, by our tests."], "caution": "Some of these results are doubtful; see the notes after them.", "values": {"stable_charges": null, "transition_levels": null, "formation_energy_with_fermi_level_at_valence_band_top_eV": null, "formation_energy_with_fermi_level_in_mid_gap_eV": null}, "structure": {"cell": {"a": 12.557, "b": 18.567, "c": 5.943, "beta": 113.77}, "sites": [["Mg", "4e", 0, 0.0246, 0.25], ["H", "8f", 0.0173, 0.1642, 0.1398], ["H", "8f", 0.0685, 0.3651, 0.4327], ["H", "8f", 0.1364, 0.1075, 0.7157], ["H", "8f", 0.1946, 0.3123, 0.1996], ["H", "8f", 0.2361, 0.4464, 0.5176], ["C", "8f", 0.1206, 0.335, 0.8118], ["C", "8f", 0.1325, 0.3721, 0.6192], ["C", "8f", 0.1893, 0.0739, 0.0919], ["C", "8f", 0.2024, 0.1124, 0.9011], ["C", "8f", 0.2033, 0.3427, 0.0522], ["C", "8f", 0.2264, 0.4174, 0.6665], ["O", "4e", 0, 0.1319, 0.25], ["O", "8f", 0.0213, 0.2396, 0.9747], ["O", "8f", 0.0985, 0.0308, 0.0469], ["S", "4e", 0, 0.721, 0.25]], "relaxed_in": "r²SCAN+rVV10", "starting_structure": "a measured one from the Crystallography Open Database"}, "ground_state": {"method": "r²SCAN+rVV10", "program": "our DFT code", "energy_above_hull_meV_per_atom": 212, "magnetic_order": "none"}, "notes_on_the_results": {"notes": ["The band edges are HSE06's, by our DFT code, 4.2 eV apart. Aligned by the mean electrostatic potential, HSE06's valence-band top lies 0.39 eV below r²SCAN+rVV10's, and its conduction-band bottom 0.34 eV above r²SCAN+rVV10's, whose gap is 3.45 eV with the supercell's settings. Unless it is said below, a deep level stays put while those edges move, so its depth changes by that edge's shift.", "The defect's levels aren't settled, since at a charge of −1 the whole cell rearranged. Started from the same rearrangement, the perfect supercell gains nothing that matters in PBEsol, so the rearrangement is the defect's own, and reaches too far for this cell.", "The study goes on without counting those runs of the defect, so none of the numbers below is settled. That leaves no calculated state at a charge of −1, though one there may be stable. It may lie far lower, so any formation energy below may be far too high, and any charge beyond those that were calculated is a guess. As the Fermi level rises through the gap, the defect's charge goes from +1 to 0. (+1/0) lies 0.92 eV above the valence-band top and 3.26 eV below the conduction-band bottom. A missing state could only deepen the donor level.", "At a charge of +1, it has 1 S at 2.02 Å, where O had 1 S at 1.45 Å and 1 H at 1.72 Å (of which 1 H is now 2.69 Å away), and lies 0.3 Å off the site, and one H atom has moved 1.4 Å away from the defect's site. At a charge of 0, with one unpaired electron and 84% of the atoms' spin on one Cl, one S and one O, it has 1 H at 2.02 Å, where O had 1 S at 1.45 Å and 1 H at 1.72 Å (of which 1 S is now 2.55 Å away), and lies 1.1 Å off the site, and 2 H atoms have moved 0.9 to 1.2 Å off their sites.", "Formation energy, not settled: 2.22 eV with the Fermi level in mid-gap (1.31 eV at the valence-band top and 2.22 eV at the conduction-band bottom), with chemical potentials, counted from the elements at 0 K, of −2.00 eV for Cl and −2.56 eV for O, in equilibrium with elemental C, solid CH₄ from the Materials Project, solid H₂O from the Materials Project, solid Mg(OH)₂ from the Materials Project and solid MgCl₂·9H₂O (structure by analogy). By these energies the crystal can't form from H₂ and O₂ at 1000 K and 1 bar (−0.71 eV for H and −1.10 eV for O), so, of the growths that its competing phases allow, the one that needs the least of those gases is taken, whether or not it is the best. These energies put the crystal 212 meV per atom above its competing phases of other formulas, so it is taken as level with them, which narrows the chemical potentials' range or fixes them.", "At a charge of +1 the defect can capture an electron from the conduction-band bottom, which frees 3.26 eV. Its luminescence isn't settled, since its levels aren't, so these numbers are only for information. The atoms then move, by 9.2 amu^½ Å in mass-weighted distance, and give 1.75 eV to phonons, so the emission peaks at 1.51 eV. Of that relaxation, 0.18 eV is the correction for the cell's size, mostly for the ions' polarisation beyond it. The motion and its forces are only those within the cell. By the forces that set off that motion, the phonons' mean energy is 50 meV, and so the Huang–Rhys factor is 35. That makes the band 0.70 eV wide at half its height in the cold, and 0.81 eV at 300 K. The two states' parabolas cross 0.32 eV up, which is the classical barrier to capture without light. Any error in HSE06's gap passes into these energies.", "At a charge of 0 and −1 at least one starting structure didn't settle, or rearranged the whole cell, and is left out. It didn't settle on every site, so a lower one may have been missed.", "These further numbers aren't settled. A state at a charge of −1 isn't counted, since the whole cell rearranged. If it is counted, then by r²SCAN+rVV10's own states, at +1, 0 and −1, (+1/−1) lies 0.89 eV above the valence-band top. The formation energy in mid-gap is then 1.00 eV, under the conditions of growth that favour the defect most."], "on_the_method": {"known_error": "Twenty donors' levels were 0.15 eV from measured ones on average, but the seven deeper than 0.1 eV were 0.4 off and the worst 1.4; formation energies were 0.5 eV off for Schottky and Frenkel pairs, nearly all in halides, and a like calculation of neutral oxygen vacancies was 0.8 eV off."}}, "run_times": {"this_property": ["Our DFT code, r²SCAN single point, 2 runs (58 atoms): 7 s (16 k-points) and 17 s (72 k-points) on 16 vCPUs (AMD EPYC).", "Our DFT code, r²SCAN single point with band energies, 3 runs (58 atoms, 16 k-points): from 14 s (bands at 25 k-points) to 50 s (bands at 64 k-points) on 16 vCPUs, summing to 91 s.", "Our DFT code, HSE06 single point with band energies (58 atoms, 10 k-points, bands at 6 k-points): 4.1 min on 16 vCPUs (AMD EPYC).", "Our DFT code, r²SCAN single point with band energies (58 atoms, 45 k-points, bands at 4 k-points): 13 s on 16 vCPUs (AMD EPYC).", "Our DFT code, r²SCAN DFPT Γ-point phonons, permittivity and Born charges with their ground state (58 atoms, 16 k-points, further k-points of its own for the field's response): 2.2 min on 16 vCPUs (AMD EPYC).", "pydefect, finite-size charge corrections, 17 runs: 2 to 4 s each on 4 vCPUs, summing to 49 s.", "Its runs, timed or not, include those on the perfect crystal, and any on an element, but not those behind its hull of competing phases."]}}